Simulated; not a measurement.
{"formula": "Na8Ga2O7", "space_group": "P2_1/c", "property": "point defect", "of": {"defect": "interstitial O"}, "method": {"name": "HSE06 supercell at one k-point, with the atoms held where r²SCAN left them after a search in PBEsol, and corrected for its size", "program": "VASP 6.6.1, with our DFT code for the band gap and the permittivities, and pydefect 0.10.1 for the correction"}, "notes": ["Charges from +2 to −2 were calculated, in a supercell of 68 atoms whose images lie 8.6 Å apart. There, at one mean-value k-point, away from Γ, VASP relaxed 16 defect structures with PBEsol, and then, with r²SCAN, the best at each charge that the defect held. A relaxation stops, often at its first step in the second functional, once it is predicted to gain under 4 meV more in the first or 8 meV in the second, and that gain is counted. One that runs out of steps may have up to 50 meV left. The size correction (after Kumagai and Oba) uses a static permittivity of 7.4 to 9.9 by axis.", "Only its likeliest places were calculated, so a lower one may have been missed.", "The remaining notes are on the crystal's structure and ground state.", "The gap in r²SCAN is typically 20 to 30% too narrow, by our tests."], "caution": "Some of these results are doubtful; see the notes after them.", "structure": {"cell": {"a": 8.611, "b": 10.914, "c": 9.969, "beta": 107.69}, "sites": [["Na", "4e", -0.0002, 0.2321, 0.1277], ["Na", "4e", 0.0687, 0.0281, 0.6434], ["Na", "4e", 0.1596, 0.5039, 0.4828], ["Na", "4e", 0.2132, 0.2502, 0.9294], ["Na", "4e", 0.2435, 0.5539, 0.7904], ["Na", "4e", 0.3824, 0.026, 0.5781], ["Na", "4e", 0.3946, 0.7402, 0.4679], ["Na", "4e", 0.4139, 0.0381, 0.8566], ["Ga", "4e", 0.1927, 0.7158, 0.154], ["Ga", "4e", 0.4068, 0.2026, 0.226], ["O", "4e", 0.0446, 0.6526, 0.6073], ["O", "4e", 0.1729, 0.616, 0.9976], ["O", "4e", 0.1784, 0.6184, 0.3013], ["O", "4e", 0.2503, 0.1757, 0.6834], ["O", "4e", 0.3979, 0.1115, 0.379], ["O", "4e", 0.394, 0.1106, 0.0675], ["O", "4e", 0.3971, 0.7021, 0.7175]], "relaxed_in": "r²SCAN", "starting_structure": "a measured one from the Crystallography Open Database"}, "values": {"stable_charges": null, "transition_levels": null}, "ground_state": {"method": "r²SCAN", "program": "our DFT code", "energy_above_hull_meV_per_atom": 0, "magnetic_order": "none"}, "notes_on_the_results": {"notes": ["VASP then ran HSE06 on five of the defect's structures and on the perfect cell, with the atoms held. Those are the states that were stable in r²SCAN or might become so, and the hybrid hasn't tested any other charge. The valence-band top is the perfect cell's highest level, moved by r²SCAN's step from its k-point to the true top, and the gap of 4.0 eV is HSE06's by our DFT code.", "Its levels in HSE06 aren't settled, since not every run finished soundly.", "Counting from the valence-band top, the study from r²SCAN's energies, in the same gap, has (+1/0) at 0.61 eV; (0/−1) at 2.61 eV; (−1/−2) at 2.82 eV.", "These further numbers aren't settled. By HSE06's own states, at +1, 0, −1 and −2, (+1/0) lies 0.42 eV above the valence-band top, and (0/−2) lies 1.12 eV below the conduction-band bottom."], "on_the_method": {"known_error": "This sort of defect wasn't checked systematically, but donors' levels deeper than 0.1 eV were 0.3 eV from measured ones on average, and anion vacancies' 0.5 eV."}}, "run_times": {"this_property": ["Our DFT code, r²SCAN single point (68 atoms, 12 k-points): 8 s on 16 vCPUs (AMD EPYC).", "Our DFT code, HSE06 single point with band energies (68 atoms, 12 k-points, bands at 1 k-point): 4.1 min on 32 vCPUs (AMD EPYC).", "Our DFT code, r²SCAN single point with band energies (68 atoms, 24 k-points, bands at 4 k-points): 17 s on 16 vCPUs (AMD EPYC).", "Our DFT code, r²SCAN DFPT Γ-point phonons, permittivity and Born charges with their ground state (68 atoms, 12 k-points, further k-points of its own for the field's response): 6.3 min on 16 vCPUs (AMD EPYC).", "pydefect, finite-size charge corrections, 18 runs: 1 to 4 s each on 4 vCPUs (AMD EPYC), summing to 36 s.", "Its runs, timed or not, include those on the perfect crystal, and the semilocal search for the defect's structures."]}}